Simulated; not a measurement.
{"fragment": "H2O", "formula": "H2O", "covered_by": "acac*, 5 in the cell, or 3.1 a nm²", "abbreviations": {"acac": "acetylacetonate, C5H7O2"}, "face": "Ir(111)", "about": "Part of a network of reactions for the thermal atomic layer deposition of Ir on itself. The slab was cut from the crystal at rev-vdW-DF2's lattice (a = 3.859 Å), and is 11.1 Å thick, with its lowest 67% of atoms held. In rev-vdW-DF2's tests of this slab with Cl, CO and an adatom, a finer k-mesh than the energies' moved an energy of adsorption by up to 0.02 eV (1.0%), a wider cell (where the site was the same) by 0.05 eV (2.3%), and more held layers by 0.06 eV (2.9%), where the percentages are of those energies' mean size.", "method": "Plane-wave PAW DFT in our DFT code. rev-vdW-DF2 made the structures and vibrations, from starts that learned potentials proposed, and r²SCAN+rVV10, optB88-vdW and RPBE are single points on those structures. optB88-vdW is close kin to rev-vdW-DF2, so their agreement shows little. RPBE has no dispersion, so it binds large fragments too weakly, to the slab and to each other. A star marks what is adsorbed. Energies are electronic, with no zero-point energy unless they say so. PET-MAD ran with D3 dispersion. The slab is Ir150, with its lowest 100 atoms held, in a cell of 1.61 nm² by 30 Å, with a dipole correction. Its k-mesh is 2×2 shifted for structures and 3×3 shifted for energies, which are extrapolated from a Gaussian smearing of 0.2 eV. Each energy had a search for lower electronic states. rev-vdW-DF2's also tested for a magnet, and the other methods have spin only where it found one. In a bond or a structure the slab's atoms are marked (s) and the layer's (l), and z is from the slab's highest atom under the layer alone. Atoms count as bonded within 1.22 times the sum of their covalent radii plus 0.1 Å, and hollows of different stacking aren't told apart. Wavenumbers are with the slab held still, so by the reduced mass the stretch of a bond to one of its atoms is too low, by up to about half where that atom is much the lighter. The layer is held still too, so the stretch of a heavy atom's bond to one of its light atoms can be several times too low. The layer's copies are spectators, and whatever the equation names is added to them. Every structure has that same count, which stay whole on the slab but are arranged anew, and its energy is taken against the layer alone, as its own search arranged it, which needn't be the lowest way. What is added can squeeze the spectators into the rest of a small cell, which can cost more than on a wide face at this coverage. Only a metal atom that is added, bare or in a complex, may bond to spectators, and not if one of its ligands is their like. Any other bond to one counts as another species, and so as another step. Whether such a layer would form, or last at a process's temperature, isn't tested here.", "the_layer_alone_in_rev-vdW-DF2": {"copies_by_their_bonds": {"C to 1 Ir; O to 1 Ir (×2)": 3, "C to 1 Ir (×2); O to 1 Ir (×2)": 2}}, "known_errors": ["Against 9 binding energies of H, O and small molecules on Ru, Rh and Ir, derived from measurements, the mean absolute error was 0.33 eV (29% of the mean size) in rev-vdW-DF2, 0.49 (43%) in r²SCAN+rVV10, 0.33 (29%) in optB88-vdW and 0.29 (25%) in RPBE. In rev-vdW-DF2, all of them were too strong. RPBE's error is mostly that of NH₃ and two alkanes, which it binds too weakly or not at all. In rev-vdW-DF2, 7 differences between them of over 0.2 eV (0.61 on average) were 25% off, and 100% had the right sign. So rev-vdW-DF2 missed our pass mark (0.2 eV and 25%, with differences under 50% off and 85% right in sign). Trends between faces are barely tested. No measured case had a halogen, a precursor or a large ligand, or was on Mo or a compound.", "That check is of clean faces. Among spectators only two values were checked, water's binding among O on Ru and CO's barrier to burning among O on Rh (with 0.44 of a layer, against the measured 0.5), and the mean absolute error was 0.18 eV (20% of the mean size) in rev-vdW-DF2, 0.33 (37%) in r²SCAN+rVV10, 0.18 (21%) in optB88-vdW and 0.27 (30%) in RPBE. These are too few for a pass.", "A lower arrangement may exist. A fragment that is no step's reactant has seldom had such a start.", "Of 161 random states and tops on covered faces, a search twice as long from another seed found one lower by over 0.1 eV for 29 (18%), by 1.12 eV at most, and only a higher one for 25. It found one for 1 of the 2 that had none.", "In 14 random cases with no spin in the narrower cells, VASP's r²SCAN+rVV10 gave the saddles' heights over their two ends within 0.008 eV of this program's on average (1.0% of their mean size), and 0.04 eV at worst."], "search": "The learned potential PET-MAD relaxed 69 starts, and then 32 changes to the lowest. Some were set aside, as two spectators came within bonding distance (2 starts). Another learned potential relaxed the lowest again. DFT relaxed 4 of the proposed structures.", "reaction": "H2O(g) → H2O*", "its_energy_eV": {"covered": {"rev-vdW-DF2": -0.99, "r²SCAN+rVV10": -1.19, "optB88-vdW": -1.0, "RPBE": -0.25, "range": "0.94 eV, 110% of their mean size (0.20 eV without RPBE)", "signs": "agree"}, "clean": {"rev-vdW-DF2": -0.53, "r²SCAN+rVV10": -0.7, "optB88-vdW": -0.52, "RPBE": -0.08}}, "rise_from_the_clean_face_eV": {"rev-vdW-DF2": -0.46, "r²SCAN+rVV10": -0.5, "optB88-vdW": -0.47, "RPBE": -0.17, "range": "0.33 eV, 82% of their mean size (0.04 eV without RPBE)", "signs": "agree"}, "in_rev-vdW-DF2": {"bonded": "O to 1 Ir", "bonded_on_the_clean_face": "O to 1 Ir", "bonds_to_the_slab_Å": {"O1–Ir(s)": [2.23]}, "own_bonds_Å": {"O1–H2": 1.0, "O1–H3": 0.99}, "bader_charge_e": 0.11, "bader_charges_e": {"O1": -1.11, "H2": 0.61, "H3": 0.6}, "work_function_eV": {"the_layer_alone": 3.61, "with_it": 3.5}, "wavenumbers_cm-1": "205 249 284 443 909 968 1574 3125 3322", "to_the_nearest_spectators_Å": ["H3–O(l) 1.77", "H2–O(l) 1.78", "O1–H(l) 2.24"], "structure_Å": "O1 0.00 0.00 2.10; H2 -0.84 0.54 2.19; H3 0.72 0.65 2.28; Ir(s) 0.13 -0.24 -0.12; O(l) 1.67 2.11 1.95; O(l) -1.69 2.07 1.85; H(l) -1.01 -1.97 2.46"}, "notes": ["Some of the clean face's values are from a cell of another width."], "run_times": ["a search for a fragment's layers with the learned potential PET-MAD (276 atoms): 7,503 s on 16 vCPUs (AMD EPYC).", "anneals by molecular dynamics, and relaxations with a learned potential, and not DFT (220 atoms): 168 s on one shared H100.", "relaxations with a learned potential, and not DFT, 2 runs (220 to 223 atoms): 2 to 5 s each on one shared H100.", "rev-vdW-DF2 relaxation of a slab in our DFT code, 9 runs (220 to 223 atoms): 433 to 1,259 s each on 16 vCPUs (AMD EPYC, Intel Xeon).", "a run of our DFT code that needed more memory (220 atoms): 724 s on 32 vCPUs (AMD EPYC).", "rev-vdW-DF2 single point on a slab in our DFT code, with a search for lower electronic states (220 atoms): 925 s on 60 vCPUs (Intel Xeon).", "a search for a fragment's poses with the learned potential PET-MAD (153 atoms): 241 s on 16 vCPUs (AMD EPYC).", "a search for a fragment's poses among spectators with the learned potential PET-MAD (223 atoms): 1,067 s on 16 vCPUs (Intel Xeon).", "rev-vdW-DF2 single point on a slab in our DFT code, with a search for lower electronic states, 3 runs (220 to 223 atoms): 1,145 to 3,268 s each on 32 vCPUs (AMD EPYC, Intel Xeon).", "r²SCAN+rVV10 single point on a slab in our DFT code, with a search for lower electronic states, 3 runs (220 to 223 atoms): 406 to 596 s each on 32 vCPUs (AMD EPYC).", "optB88-vdW single point on a slab in our DFT code, with a search for lower electronic states, 3 runs (220 to 223 atoms): 169 to 197 s each on 32 vCPUs (AMD EPYC, Intel Xeon).", "RPBE single point on a slab in our DFT code, with a search for lower electronic states, 3 runs (220 to 223 atoms): 128 to 166 s each on 32 vCPUs (AMD EPYC, Intel Xeon).", "rev-vdW-DF2 single point on a slab in our DFT code, with a search for lower electronic states, 2 runs (220 atoms): 176 to 196 s each on 16 vCPUs (AMD EPYC, Intel Xeon).", "rev-vdW-DF2 force constants of an adsorbate by finite differences in our DFT code (223 atoms): 1,534 s on 16 vCPUs (Intel Xeon)."]}